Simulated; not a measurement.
{"property": "local vibrational modes of a defect", "host": "bulk 2H-MoS₂", "formula": "MoS2", "defect": "F on a site of S paired with O on a site of S", "symbol": "F_S–O_S", "charge": "-1", "space_group_of_the_host": "P6_3/mmc", "series": ["Local modes of O on a site of S paired with another defect, in bulk 2H-MoS₂", "Local modes of F_S–O_S in bulk 2H-MoS₂, by charge", "Local modes of F_S–O_S(-1) across hosts"], "method": "Every value is calculated by DFT, and not measured, in the plane-wave PAW program VASP 6.6.1, and is in the meta-GGA r²SCAN unless it's under another method's name. The cell has 72 sites, on the measured lattice (Physical Review B 65, 0921051, 2002), with one mean-value k-point, a cutoff of 500 eV and the PAW files F_GW_new, Mo_sv_GW, O_GW_new and S_GW. Its charge has a uniform background, and its forces no correction for that. Each run began with a rough one in PBEsol, from neutral atoms, whose mismatch in charge can set off a BRMIX warning there. The form and spin that it starts from were the lowest at this charge in HSE06, in a search of many sites, shapes and spins in our DFT code, on an earlier build, in which this charge is stable for some Fermi levels. That leaves out states whose carrier spreads into the host's bands. Such a search misses a lower form in about 4% of cases. r²SCAN relaxed that start, and moved each light atom (O#2 and F#1) by ±0.02 Å along three axes. The other force constants began as the perfect supercell's in r²SCAN, with guessed springs for new bonds. Those that a local mode needs were then calculated, by further moves along it, until at least 95% of it lay along calculated moves. That analysis is by our own code. To compare methods, the screened hybrid HSE06 and the GGAs PBEsol and RPBE were each set to relax the defect in that cell, and to move it there along the highest of those modes, up to three (only the highest of a degenerate set), allowing for a small change in their shape. All keep that one lattice. Each method's own would change its values. There is no dispersion term, spin–orbit coupling, temperature or zero-point expansion of the lattice.", "lab_check": "For modes of heavier atoms, r²SCAN passed a check against 45 measured lines in semiconductors, with none in an oxide. It found no mode for one. Its harmonic values of the rest were 2.0% off on average and 9% at worst, and its changes between defects in one host were 8% off, with the right sign in 269 of the 270 that were over 3%. HSE06 was about 2% off, and PBEsol and RPBE 3 to 4% too low. Over both H and heavier atoms, 45 isotope shifts were 4.6% off. Most of the measured lines were read in abstracts, reviews and tables, and no mode in a gap of the host's bands was among them.", "known_error": "In 95 defects in oxides, nitrides and other crystals with wide gaps, a cell of about twice this size changed local modes by 0.5% on average and 2.6% at most, but for one that relaxed otherwise. A 2×2×2 k-mesh changed those of about 120 defects by 0.2% on average and 3% at most. Harder PAW files at 950 eV changed 115 defects' modes by 0.5% on average and 7% at most. Moving every atom changed three defects' by at most 0.2%. A mode near a band's edge can count as local in one cell and not in another, and one can be missed if it's weakly localised, above all in a gap, or if it lies mostly on a displaced neighbour. Under 1,000 cm⁻¹ HSE06's values, which come from its forces, are now and then rough. ", "definitions": "A local mode here lies outside the perfect crystal's phonon bands (over 1% above their top, or in a gap and 2.5% clear of them), and has at least 30% of its kinetic energy on the light atoms and their neighbours. The defect's other atoms may have modes of their own, which are given apart, and only where they were calculated and lie over 2% above the bands. The point group is that of the atoms within about 3 Å of the defect, to 0.05 Å. Modes that it makes degenerate are given as one, at their mean, since the cell's shape and its k-points can split them, and can lower the point group too. Wavenumbers are harmonic unless they're called anharmonic, and are for each element's commonest isotope. Whether a mode shows in infrared absorption or Raman scattering isn't calculated. A light atom's force constants and own wavenumbers are with every other atom held, along its three principal axes, and aren't lines of a spectrum. Its quartiles are those of the wavenumbers among which its kinetic energy along that axis is shared once all atoms move. Inside the host's bands these are rough, since they rest mostly on the perfect crystal's force constants, and are no sharp lines. A small v is a vacancy.", "notes": ["In the search this charge was stable over less than 0.15 eV of Fermi levels in HSE06 and not stable in r²SCAN, so it may not occur in equilibrium."], "structure_in_r²SCAN": {"shape": "One F lies 0.41 Å from a 3-fold site of S, with 2 Mo at 2.14 Å and 1 O at 2.55 Å. One O lies 0.57 Å from a 3-fold site of S, with 3 Mo at 1.99 to 2.07 Å and 1 F at 2.55 Å. Those two atoms are 2.55 Å apart.", "point_group": "Cs", "atoms_Å": {"F#1": "0.000 0.000 0.000", "O#2": "-0.385 0.223 2.510", "Mo#3": "-1.940 1.126 1.656", "Mo#4": "-0.317 -1.540 1.444", "Mo#5": "1.185 1.040 1.441"}, "largest_force_left_eV/Å": 0.009}, "electrons_in_r²SCAN": {"net_spin_μB": 0, "least_gap_within_one_spin_at_the_k_point_eV": 0.32, "energies_of_other_net_spins_above_it_unrelaxed_eV": {"2 μB": 0.13}}, "top_of_the_host's_phonon_bands_in_r²SCAN": "476 cm⁻¹, from the force constants of a perfect cell of 120 sites. Those lack the long-range field of the longest longitudinal optical waves, which may lie higher, or in a gap. Without that field a gap among the optical bands can also close, and a mode in it then isn't listed.", "local_modes": [{"r²SCAN_wavenumber_cm⁻¹": 526, "degeneracy": 1, "lies": "11% above the host's phonon bands", "shares_of_its_kinetic_energy": {"O#2": 0.76, "Mo#3": 0.1, "Mo#5": 0.03, "Mo#4": 0.03}, "moves_for_a_longest_of_1": {"F#1": "-0.03 0.02 -0.11", "O#2": "0.26 -0.18 0.95", "Mo#3": "-0.09 0.06 -0.10", "Mo#4": "0.01 -0.05 -0.06", "Mo#5": "0.05 0.02 -0.06"}, "changes_of_bonds_with_those_moves": {"O#2–Mo#3": 0.83, "O#2–Mo#4": 0.4, "O#2–Mo#5": 0.44, "F#1–O#2": 0.98}, "direction_of_O#2's_move": "19° from the c axis", "isotopes_in_r²SCAN": [{"change": "¹⁸O in place of ¹⁶O at O#2", "wavenumber_cm⁻¹": 504, "shift_cm⁻¹": -22.0}], "by_method_cm⁻¹": {"r²SCAN": 526, "HSE06": 535, "PBEsol": 515, "RPBE": 509}, "methods'_range_as_%_of_their_mean": 4.9}, {"r²SCAN_wavenumber_cm⁻¹": 504, "degeneracy": 1, "lies": "6% above the host's phonon bands, but so near them that the longest longitudinal optical waves, which the cell lacks, may reach it", "shares_of_its_kinetic_energy": {"O#2": 0.87, "Mo#4": 0.05, "Mo#5": 0.05}, "moves_for_a_longest_of_1": {"O#2": "-0.53 -0.85 -0.01", "Mo#4": "0.04 0.08 0.04", "Mo#5": "0.05 0.07 -0.04"}, "changes_of_bonds_with_those_moves": {"O#2–Mo#4": -0.8, "O#2–Mo#5": 0.82}, "direction_of_O#2's_move": "89° from the c axis", "isotopes_in_r²SCAN": [{"change": "¹⁸O in place of ¹⁶O at O#2", "no_value": "It then mixes with other modes, or no longer counts as local."}], "by_method_cm⁻¹": {"r²SCAN": 504, "HSE06": 511, "PBEsol": 494, "RPBE": 483}, "methods'_range_as_%_of_their_mean": 5.5}, {"r²SCAN_wavenumber_cm⁻¹": 495, "degeneracy": 1, "lies": "4% above the host's phonon bands, but so near them that the longest longitudinal optical waves, which the cell lacks, may reach it", "shares_of_its_kinetic_energy": {"O#2": 0.88, "Mo#3": 0.03, "F#1": 0.03, "Mo#4": 0.03, "Mo#5": 0.02}, "moves_for_a_longest_of_1": {"F#1": "-0.01 0.00 0.16", "O#2": "0.82 -0.50 -0.28", "Mo#3": "-0.06 0.03 -0.02", "Mo#4": "-0.01 0.06 0.04", "Mo#5": "-0.05 -0.02 0.03"}, "changes_of_bonds_with_those_moves": {"O#2–Mo#3": 0.82, "O#2–Mo#4": -0.67, "O#2–Mo#5": -0.63, "F#1–Mo#4": -0.13, "F#1–Mo#5": -0.12, "F#1–O#2": -0.6}, "direction_of_O#2's_move": "74° from the c axis", "isotopes_in_r²SCAN": [{"change": "¹⁸O in place of ¹⁶O at O#2", "no_value": "It then mixes with other modes, or no longer counts as local."}], "by_method_cm⁻¹": {"r²SCAN": 495, "HSE06": 496, "PBEsol": 485, "RPBE": 475}, "methods'_range_as_%_of_their_mean": 4.2}, {"r²SCAN_wavenumber_cm⁻¹": 247, "degeneracy": 1, "lies": "in the gap between the host's phonon bands, from 241 to 287 cm⁻¹", "shares_of_its_kinetic_energy": {"F#1": 0.76}, "moves_for_a_longest_of_1": {"F#1": "0.85 -0.46 -0.27", "Mo#4": "-0.03 0.06 0.03", "Mo#5": "-0.06 0.00 0.03"}, "changes_of_bonds_with_those_moves": {"F#1–O#2": 0.45}, "direction_of_F#1's_move": "74° from the c axis"}], "light_atoms_in_r²SCAN": [{"atom": "O#2", "neighbours_Å": {"Mo#3": 1.991, "Mo#4": 2.062, "Mo#5": 2.067}, "principal_axes": [{"axis": "0.49 -0.30 0.82", "force_constant_eV/Å²": 13.9, "own_wavenumber_cm⁻¹": 486, "quartiles_cm⁻¹": [500, 530, 530]}, {"axis": "0.54 0.84 -0.01", "force_constant_eV/Å²": 13.6, "own_wavenumber_cm⁻¹": 480, "quartiles_cm⁻¹": [500, 500, 500]}, {"axis": "0.68 -0.45 -0.58", "force_constant_eV/Å²": 13.1, "own_wavenumber_cm⁻¹": 473, "quartiles_cm⁻¹": [500, 500, 500]}]}, {"atom": "F#1", "neighbours_Å": {"Mo#4": 2.135, "Mo#5": 2.136, "O#2": 2.549}, "principal_axes": [{"axis": "0.22 -0.13 0.97", "force_constant_eV/Å²": 10.9, "own_wavenumber_cm⁻¹": 396, "quartiles_cm⁻¹": [350, 430, 430]}, {"axis": "0.48 0.88 0.01", "force_constant_eV/Å²": 6.61, "own_wavenumber_cm⁻¹": 308, "quartiles_cm⁻¹": [300, 320, 340]}, {"axis": "0.85 -0.46 -0.26", "force_constant_eV/Å²": 4.24, "own_wavenumber_cm⁻¹": 246, "quartiles_cm⁻¹": [250, 250, 250]}]}], "bonds_by_method_Å": {"mean from O#2 to Mo#3, Mo#4 and Mo#5": {"r²SCAN": 2.04, "HSE06": 2.033, "PBEsol": 2.038, "RPBE": 2.057}, "mean from F#1 to Mo#4 and Mo#5": {"r²SCAN": 2.136, "HSE06": 2.123, "PBEsol": 2.129, "RPBE": 2.165}}, "host_crystal": {"primitive_cell_Å": ["3.1690 0.0000 0.0000", "-1.5845 2.7444 0.0000", "0.0000 0.0000 12.3240"], "supercell_matrices": {"72 sites": [[2, 4, 0], [2, -2, 0], [-1, 0, -1]]}}, "run_times": ["r²SCAN relaxation, force constants and local modes, in VASP, in the small cell (72 atoms): 3,265 s on 16 vCPUs (AMD EPYC).", "HSE06 relaxation and displacements, in VASP, in the small cell (72 atoms): 4,523 s on 32 vCPUs (Intel Xeon).", "PBEsol relaxation and displacements, in VASP, in the small cell (72 atoms): 951 s on 16 vCPUs (AMD EPYC).", "RPBE relaxation and displacements, in VASP, in the small cell (72 atoms): 979 s on 16 vCPUs (AMD EPYC).", "r²SCAN single point at another spin, in VASP, in the small cell (72 atoms): 368 s on 16 vCPUs (AMD EPYC)."]}